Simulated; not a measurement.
{"formula": "Sm4Co3Ga16", "space_group": "P4/mmm", "property": "Bader charges", "method": {"name": "r²SCAN, with Bader's analysis of the density", "program": "our DFT code", "known_error": "In our tests on ten compounds of lanthanides with 4f in the core, our DFT code's charge on the lanthanide was 0.03 to 0.08 e higher than VASP's, and no other element's differed by more."}, "notes": ["Sites are numbered by element in the order of the structure's list, and are given only where an element's atoms differ by 0.05 e or more.", "A Bader charge is not an oxidation state: in a salt it's usually smaller, and in an alloy it also counts how the atoms share the space.", "Our own script averages the atoms' charges, and gives any maximum of the density on a bond between two like atoms of a non-metal or metalloid to those atoms.", "Electrons between the atoms, as in an electride, count as an atom's unless the density has a maximum there.", "The remaining notes are on the crystal's structure and ground state.", "Sm is calculated as trivalent, with its 4f electrons held in the core, so their moment and levels are left out. Its PAW file is pslibrary's, regenerated with an added f projector that was set by agreement with VASP."], "structure": {"cell": {"a": 6.026, "c": 11.132}, "sites": [["Sm", "4i", 0, 0.5, 0.196], ["Co", "1a", 0, 0, 0], ["Co", "2e", 0, 0.5, 0.5], ["Ga", "2g", 0, 0, 0.2196], ["Ga", "2h", 0.5, 0.5, 0.1916], ["Ga", "4j", 0.281, 0.281, 0], ["Ga", "8r", 0.2488, 0.2488, 0.3869]], "relaxed_in": "r²SCAN", "starting_structure": "a measured one from the Crystallography Open Database"}, "values": {"mean_charges_e": {"Sm": 1.34, "Co": -0.52, "Ga": -0.24}, "charges_of_unlike_sites_e": {"Co1": -0.45, "Co2": -0.55, "Ga1": -0.42, "Ga2": -0.49, "Ga3": -0.35, "Ga4": -0.07}, "mean_basin_volumes_Å3": {"Sm": 17.9, "Co": 14.5, "Ga": 18.1}}, "ground_state": {"method": "r²SCAN", "program": "our DFT code", "energy_above_hull_meV_per_atom": 0, "magnetic_order_without_4f_moments": "none"}, "run_times": {"this_property": ["Our DFT code, r²SCAN single point with Bader charges (23 atoms, 216 k-points): 36 s on 16 vCPUs (AMD EPYC)."]}}